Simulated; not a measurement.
{"formula": "Sr12Sn4N3", "space_group": "P4/mmm", "property": "magnetic ground state among collinear orders", "method": {"name": "r²SCAN", "program": "dft", "known_error": "On metals with no moment on V to Ni or in an f shell in our tests, it told rightly whether a magnet has a net moment or is an antiferromagnet in 4 of 7, gave moments to 7 of 18 that have no magnetic order, and made weak magnets' moments several times too large. Its competing phases and elements may have used any of our builds. Put on one zero, their energies agreed within 0.13 meV per atom in nine of ten, but about one magnetic run in fifty ended in another state."}, "notes": ["The moments are spins alone, and a site's is that within a sphere whose radius is about 0.4 of its atom's shortest bond.", "A label such as Sr1 counts that element's sites, in the structure's order.", "The values with spin–orbit coupling rest on a further run, with no atom moved and the spins started along c. All the others leave it out.", "r²SCAN can give a metal moments that are too large, or that the real one lacks, and can choose the wrong order."], "caution": "Some of these results are doubtful; see the notes after them.", "structure": {"cell": {"a": 5.246, "c": 21.16}, "sites": [["Sr", "2e", 0, 0.5, 0.5], ["Sr", "2f", 0, 0.5, 0], ["Sr", "2g", 0, 0, 0.1225], ["Sr", "2g", 0, 0, 0.3629], ["Sr", "4i", 0, 0.5, 0.2454], ["Sn", "2h", 0.5, 0.5, 0.1246], ["Sn", "2h", 0.5, 0.5, 0.3832], ["N", "1a", 0, 0, 0], ["N", "2g", 0, 0, 0.2497]], "relaxed_in": "r²SCAN", "starting_structure": "a calculated one from the Materials Project"}, "values": {"magnetic_order": "ferromagnetic", "kind_of_order_is_decided_in_this_method": false, "net_moment_μB_per_formula_unit": 1.3, "magnetisation_T": 0.026, "site_moments_μB": {"Sr1": 0.11, "Sn1": 0.08, "Sn2": 0.04}, "spin_polarisation_at_fermi_level_percent": -10, "with_spin_orbit": {"net_spin_moment_μB_per_formula_unit": 0.96}, "without_it_on_the_same_k_points": {"net_spin_moment_μB_per_formula_unit": 0.98}, "list_of_orders": [{"order": "parallel spins", "energy_meV_per_magnetic_atom": -0.3}, {"order": "no moments", "energy_meV_per_magnetic_atom": 36}]}, "ground_state": {"method": "r²SCAN", "program": "dft", "energy_above_hull_meV_per_atom": 38}, "notes_on_the_results": {"notes": ["By their coarse meshes of k-points, the list's energies can be several meV off.", "The polarisation is averaged over about 0.1 eV, and is negative since it favours the minority spin.", "The magnetic order is undecided, since the lowest states are too close to rank with confidence. One of them has a net moment of 0.7 μB per formula unit, and the values are for another.", "No state is clearly lower than this one, of those found from 13 collinear starts. The list's distances and energies, per magnetic atom, are from rougher runs with fewer k-points, on the structure relaxed from parallel spins. With the full k-points, and relaxed only where that promised a gain, the best other state lies 36 meV per magnetic atom higher. Most of the moment lies outside the spheres of the atoms that count as magnetic, so these energies aren't couplings between those atoms' spins. One rougher run, whose opposed spins are slight within the atomic spheres, ended level with parallel spins, and isn't counted among the other states. So parallel spins may lead by less or not at all. The atoms that count as magnetic here are 1/6 of the Sr and half of the Sn.", "Its states at the Fermi level have no value with spin–orbit coupling, since the ground state and the further runs with it and without it don't all have the same net moment, which may or may not be the coupling's doing."]}}